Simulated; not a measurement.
{"formula": "Sc2Cr4Si3C3", "space_group": "C2/c", "property": "orbital make-up of the electronic states", "method": {"name": "r²SCAN, with Löwdin's projections of the states", "program": "our DFT code", "known_error": "In our tests on 61 crystals, our DFT code and VASP agreed within 0.05 eV on a centre and 1 point on a share nine times in ten, but another choice of orbitals often changes a share by 10 to 60% of itself, and typically moves a centre by 0.1 eV, or by 0.3 for an early metal's d and 0.7 for a metal's p."}, "notes": ["Our DFT code projects the states on free atoms' orbitals, made orthogonal by Löwdin's method, and our own script averages over energy, so counts and shares are approximate.", "A shell's centre is the mean energy of the middle 80% of its filled states, over all its element's atoms, and its marks are the means around their 10% and 90% points. Its count includes its share of the bonds, so a formally empty shell has one too.", "Energies are from the Fermi level, and states are counted down to −17 eV. A shell may have gaps between its marks, so its centre is a mean and needn't be a level. Weight in a distant band can pull a mark far out, and the centre too.", "Densities of states are of both spins, and are converged to about 5%, except beside narrow peaks and in dips. Those at the Fermi level are averaged over about 0.1 eV, so beside a steep edge they take in its tail.", "The rest of the states lies in shells that aren't named, such as most elements' outer s, or in no orbital, as between the atoms. Most metals' empty p shells aren't projected on, so their neighbours' counts and shares take in part of that weight.", "The d shell of Sc is wide enough to take in part of the neighbours' states, so its weight in the filled states and at the Fermi level can be too high.", "The remaining notes are on the crystal's structure and ground state.", "r²SCAN can give a metal moments that are too large, or that the real one lacks, and can choose the wrong order."], "structure": {"cell": {"a": 8.883, "b": 5.14, "c": 12.821, "beta": 103.63}, "sites": [["Sc", "8f", 0.0412, 0.0805, 0.8851], ["Cr", "8f", 0.1101, 0.4075, 0.0808], ["Cr", "8f", 0.2272, 0.4209, 0.4193], ["Si", "4e", 0, 0.4292, 0.25], ["Si", "8f", 0.2425, 0.1567, 0.2502], ["C", "4c", 0.25, 0.25, 0], ["C", "8f", 0.0869, 0.2603, 0.5001]], "relaxed_in": "r²SCAN", "starting_structure": "a calculated one from the Open Quantum Materials Database"}, "values": {"filled_shells": {"Sc 3d": {"electrons_per_atom": 1.9, "centre_eV": -3.04, "lower_mark_eV": null, "upper_mark_eV": -0.6}, "Cr 3d": {"electrons_per_atom": 5.1, "centre_eV": -2.69, "lower_mark_eV": -6.5, "upper_mark_eV": -0.5}, "Si 3p": {"electrons_per_atom": 2.9, "centre_eV": null, "lower_mark_eV": null, "upper_mark_eV": -1.6}, "C 2p": {"electrons_per_atom": 3.2, "centre_eV": -4.23, "lower_mark_eV": -5.8, "upper_mark_eV": -2.1}}, "states_at_the_fermi_level_per_eV_per_atom": 0.25, "mean_states_per_eV_per_atom_in_ranges_from_the_fermi_level": {"−1.5 to 0 eV": 0.57, "−0.3 to 0 eV": 0.39, "0 to 0.3 eV": 0.33, "0 to 1.5 eV": 0.54}, "shares_at_the_fermi_level_percent": {"Cr 3d": 58, "Sc 3d": 17, "Si 3p": 9, "C 2p": 6, "the rest": 9}, "states_at_the_fermi_level_per_eV_per_atom_of_its_element": {"Sc 3d": 0.26, "Cr 3d": 0.43, "Si 3p": 0.086, "C 2p": 0.062}}, "ground_state": {"method": "r²SCAN", "program": "our DFT code", "energy_above_hull_meV_per_atom": 0, "magnetic_order": "antiferromagnetic"}, "notes_on_the_results": {"notes": ["Part of Si 3p lies far down, among the s bands, which pull its lower mark down to −9.3 eV, and can pull its centre too, which comes out at −4.49 eV, so neither is given as a value.", "Part of Sc 3d lies far down, among the s bands, which pull its lower mark down to −8.7 eV, so that isn't given as a value.", "Within 1.5 eV of the Fermi level the density of states, per eV and atom and averaged over about 0.1 eV, is highest (0.84) at −0.85 eV. It stays above half of that from −1.63 to −0.18 eV, which reaches beyond those 1.5 eV. Within 1.5 eV of the Fermi level it is lowest (0.25) at the Fermi level."]}, "run_times": {"this_property": ["Our DFT code, r²SCAN single point with density of states (24 atoms, 8×8×8 k-mesh, 15×15×15 k-mesh for the density of states, spin-polarised): 18 min on 16 vCPUs (AMD EPYC)."]}}